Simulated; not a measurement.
{"formula": "Ac3Cu2MnO9", "space_group": "P-3m1", "property": "magnetic ground state among collinear orders", "method": {"name": "r²SCAN+U (U = 1.7 eV on Mn)", "program": "dft", "known_error": "On oxides and halides with a U in our tests, it told rightly whether a magnet has a net moment or is an antiferromagnet in 158 of 184, missed measured ordered moments by 0.3 μB on average, and gave an order to 10 of 11 that really have none."}, "notes": ["The moments are spins alone, and a site's is that within a sphere whose radius is about 0.4 of its atom's shortest bond.", "A label such as O1 counts that element's sites, in the structure's order.", "The values with spin–orbit coupling rest on a further run, with no atom moved and the spins started along c. All the others leave it out."], "caution": "Some of these results are doubtful; see the notes after them.", "structure": {"cell": {"a": 5.548, "c": 6.809}, "sites": [["Cu", "2d", "1/3", "2/3", 0.3348], ["Mn", "1a", 0, 0, 0], ["Ac", "1b", 0, 0, 0.5], ["Ac", "2d", "1/3", "2/3", 0.8305], ["O", "3f", 0.5, 0, 0.5], ["O", "6i", 0.1622, 0.8378, 0.1614]], "relaxed_in": "r²SCAN+U (U = 1.7 eV on Mn)", "starting_structure": "a calculated one from the Alexandria database"}, "values": {"magnetic_order": "antiferromagnetic", "kind_of_order_is_decided_in_this_method": true, "net_moment_μB_per_formula_unit": 0.0, "site_moments_μB": {"Cu": [0.65, -0.65], "Mn": [2.73, -2.73], "O1": [0.16, -0.16, 0.0], "O2": [0.06, -0.06, 0.02, -0.02]}, "with_spin_orbit": {"sizes_of_spin_moments_μB": {"Cu": 0.65, "Mn": 2.73, "O": {"from": 0.0, "to": 0.16}}}, "without_it_on_the_same_k_points": {"sizes_of_spin_moments_μB": {"Cu": 0.65, "Mn": 2.73, "O": {"from": 0.0, "to": 0.16}}}, "list_of_orders": [{"order": "the ground state's order (spins opposed in 2/3 of the Mn–Mn pairs at 5.55 Å and none at 6.80 Å)", "energy_meV_per_magnetic_atom": -30}, {"order": "spins opposed in none of the Mn–Mn pairs at 5.55 Å and all at 6.80 Å (0.5 μB on Cu)", "energy_meV_per_magnetic_atom": -1.9}, {"order": "parallel spins on Mn with Cu opposed (0.4 μB on Cu)", "energy_meV_per_magnetic_atom": -1.5}, {"order": "parallel spins (0.2 μB on Cu)", "energy_meV_per_magnetic_atom": 0}]}, "ground_state": {"method": "r²SCAN+U", "program": "dft", "energy_above_hull_meV_per_atom": 0}, "notes_on_the_results": {"notes": ["By their coarse meshes of k-points, the list's energies can be several meV off.", "Spins are opposed in 2/3 of the Cu–Cu pairs at 3.91 Å and in 1/3 of the Cu–Mn pairs at 3.93 Å. The spins form (100) layers 1.6 Å apart, three up and three down. The pairs that O bridges at over 140° are Cu–O–Cu at 3.91 Å (180°), 2/3 opposed; and Cu–O–Mn at 3.93 Å (180°), 1/3 opposed.", "This is the lowest state found from ten collinear starts. The list's distances and energies, per Cu or Mn atom, are from rougher runs with fewer k-points, on the structure relaxed from parallel spins. With the two compared states relaxed and with the full k-points, this state lies 43 meV per Cu or Mn atom below the state that is the list's zero. The list leaves out further states, from +3.0 up.", "In its magnetic order, a distortion strains the crystal by up to 1.4% and shifts atoms by up to 0.04 Å, which is averaged out in the structure that is given. Before that averaging, Cu has 6 O at 1.94 to 2.08 Å.", "The electrons with a U may settle in several states, and this is the lowest that a search found in this cell.", "The ground state's band edges weren't searched for again with spin–orbit coupling, so its gap with that may be too wide.", "The crystal has moments on Cu, which has no U, and in our tests on such compounds so narrow a gap in r²SCAN+U was typically a seventh of HSE06's."]}}